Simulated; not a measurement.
{"material": "amorphous Si₆₄P₂₀B₉Al₇ oxide", "nominal_atomic_percent": {"Al": 2.32, "B": 2.98, "O": 66.89, "P": 6.62, "Si": 21.19}, "how_its_cells_were_made": "The learned potential PET-MAD-S 1.6 cooled 6 melts of about 100 atoms (starting temperature 4200 to 4500 K) at 120 K/ps, with its pressure corrected to DFT's, to 45% of their starting temperature, and then to 300 K in a few ps. VASP, in r²SCAN+rVV10 without spin, then relaxed each glass's atoms and volume at 0 K. Springs kept the hot anions from pairing. So fast a quench leaves more disorder than a real glass has, and the composition may really crystallise or unmix.", "cell": "Number 1 of 6. One cell's values scatter about the glass's.", "atoms_in_the_cell": {"Al": 2, "B": 3, "O": 67, "P": 7, "Si": 21}, "structure": {"method": "A learned potential's quench, last relaxed in r²SCAN+rVV10 by our DFT code.", "cubic_cell_side_angstrom": 11.284, "positions_angstrom": {"Al": [[6.15, 9.23, 6.17], [9.99, 1.16, 10.6]], "B": [[5.93, 10.13, 1.19], [3.1, 3.08, 11.25], [7.95, 0.02, 4.85]], "O": [[0.21, 3.36, 7.52], [11.24, 0.73, 6.91], [4.74, 3.38, 2.32], [8.34, 1.54, 10.75], [8.13, 9.35, 2.42], [4.66, 3.12, 8.1], [3.89, 8.86, 2.89], [0.98, 2.52, 5.24], [4.48, 1.26, 6.44], [4.18, 0.81, 8.82], [10.71, 2.39, 9.63], [6.78, 4.34, 9.21], [10.29, 5.79, 4.58], [4.16, 6.6, 0.58], [10.01, 10.59, 10.7], [7.16, 10.39, 5.37], [9.6, 5.46, 2.02], [4.1, 10.6, 4.58], [2.05, 6.61, 10.24], [6.95, 8.35, 7.41], [0.27, 4.75, 9.56], [0.46, 9.49, 7.47], [6.0, 5.5, 4.58], [4.79, 6.7, 2.84], [0.85, 7.26, 3.59], [10.52, 10.19, 1.95], [4.75, 9.92, 6.92], [2.65, 3.49, 3.47], [11.28, 3.83, 3.18], [3.74, 1.25, 3.27], [5.76, 7.98, 4.9], [1.36, 5.16, 5.0], [2.72, 4.43, 0.1], [9.65, 2.56, 5.92], [8.27, 6.54, 8.84], [2.33, 11.01, 6.42], [8.83, 4.98, 10.85], [6.41, 1.98, 1.21], [7.2, 7.05, 3.05], [6.76, 10.74, 0.32], [2.45, 10.73, 2.15], [8.36, 7.35, 0.69], [3.1, 11.24, 10.94], [6.46, 4.52, 0.88], [0.07, 7.21, 8.7], [3.44, 8.84, 0.48], [11.28, 0.91, 0.59], [0.48, 7.15, 6.12], [0.96, 9.79, 0.24], [4.31, 5.41, 9.48], [9.18, 10.94, 4.22], [7.92, 6.15, 6.29], [9.34, 4.16, 8.48], [5.97, 8.64, 1.25], [8.5, 0.6, 1.88], [10.82, 6.63, 11.23], [7.63, 1.37, 4.76], [6.53, 1.38, 8.0], [2.73, 2.34, 1.22], [9.53, 8.09, 7.07], [5.17, 10.82, 2.03], [2.5, 2.41, 10.13], [5.55, 5.35, 7.16], [7.21, 3.64, 5.95], [4.63, 2.99, 11.13], [1.56, 0.24, 8.88], [8.7, 3.74, 3.82]], "P": [[10.76, 3.66, 8.84], [11.03, 10.67, 0.56], [0.45, 6.44, 4.73], [5.1, 1.63, 7.84], [5.64, 3.32, 0.98], [5.86, 6.87, 3.88], [3.44, 2.51, 2.56]], "Si": [[8.28, 2.79, 5.09], [3.36, 5.76, 10.76], [2.53, 10.14, 0.65], [8.21, 5.02, 9.38], [9.41, 6.1, 0.57], [9.92, 4.7, 3.38], [3.92, 11.0, 6.11], [3.84, 10.53, 3.01], [5.3, 4.55, 8.55], [4.24, 7.88, 1.62], [1.1, 10.97, 7.42], [7.47, 0.91, 0.65], [6.68, 5.15, 6.03], [0.51, 6.35, 9.97], [1.24, 3.73, 4.21], [11.14, 2.22, 6.35], [11.1, 8.03, 7.34], [8.14, 7.33, 7.41], [7.46, 8.05, 1.8], [2.81, 0.9, 9.69], [9.09, 10.61, 2.66]]}}, "density": {"method": "The volume that VASP's r²SCAN+rVV10 gave after the learned potential's quench.", "known_error": "It was 4% from the measured density (root mean square) in 45 oxide glasses and dense films.", "g_per_cm3": 2.27}, "thermal_conductivity": {"method": "Calculated by the harmonic theory of Allen and Feldman, in r²SCAN+rVV10 without spin, by our plane-wave PAW DFT code. That relaxed the cell's atoms again at its volume, to 0.003 eV/Å, and found its force constants by perturbation theory, at 500 eV and Γ. They were interpolated to 4×4×4 wavevectors, with the long-ranged forces of the Born charges. A mode's diffusivity sums its couplings to the others by the heat flux, and we gave that sum's delta function a Gaussian's standard deviation of 1.6 meV, which is four spacings of the lower half of the modes. The modes have Bose–Einstein statistics, and the structure is frozen at every temperature. Anharmonicity, the long free paths of sound waves, any electrons' heat and a film's interfaces are left out.", "known_error": "It usually reads low, and it failed its check on films. For about 55 bulk oxide glasses at room temperature, it gave a median 0.8 of the measured value, and 0.65 to 1.1 for eight in ten. About a quarter of those were measured as diffusivities, which we multiplied by our own heat capacities. For 19 oxide and nitride films the median was 0.8 too, but that range was 0.5 to 1.6, and it predicted the changes between one laboratory's films no better than assuming none. In–Zn and In–Ga–Zn oxides read 0.45 to 0.75, and no oxide of Hf or Zr could be checked. Other temperatures are nearly unchecked, and the cold values can be much lower still, as Si₃N₄'s was at 100 K.", "at_300_k_w_per_m_k": 0.794, "along_x_y_and_z_at_300_k_w_per_m_k": [0.75, 0.853, 0.779], "by_temperature_w_per_m_k": {"100 K": 0.398, "150 K": 0.549, "200 K": 0.656, "250 K": 0.734, "300 K": 0.794, "400 K": 0.878, "500 K": 0.932, "600 K": 0.968}}, "dielectric_response": {"method": "Perturbation theory in r²SCAN+rVV10 by our DFT code, on a shifted 2×2×2 mesh, with the ions' part from the harmonic modes at Γ. One soft mode can dominate that part in a cell.", "known_error": "These weren't themselves checked against measurements. In 356 oxide cells both constants were a median 2% above those of a method in VASP, whose static constant erred by about 25% against measured oxides. That one was 1.6 to 1.8 times too high for five of nine films with much La or Zr, and only 0.4 to 0.6 of the four highest measured constants, those of Nb₂O₅, SrTa₂O₆, LaLuO₃ and a bismuth borate.", "electronic_dielectric_constant": 2.18, "static_dielectric_constant": 4.25, "mean_born_charges_e": {"Al": 2.7, "B": 2.24, "O": -1.57, "P": 3.36, "Si": 3.31}}, "run_times": ["r²SCAN+rVV10 relaxation, perturbation theory with a field and Allen–Feldman sums in our DFT code (100 atoms): 392 s on 16 vCPUs (AMD EPYC)."]}